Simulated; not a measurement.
{"formula": "Ti4CN3", "space_group": "R-3m", "property": "plasma frequency and Fermi velocity", "method": {"name": "r²SCAN", "program": "The DFT code and BoltzTraP2 26.3.1", "known_error": "In our tests on 28 metals, its plasma frequencies missed the measured ones by 13% in the median and were mostly too high, most of all in the magnets Fe and FeSn, at 1.7 and 2.6 times the measured."}, "notes": ["BoltzTraP2 interpolated the bands from 1909 irreducible k-points. The sums over the Fermi surface are at 300 K, without spin–orbit coupling. The plasma frequency is Drude's, unscreened. All electrons are taken to have one mean free path λ, which isn't calculated. Correlations that make electrons heavier are left out."], "structure": {"cell": {"a": 3.008, "c": 29.523}, "sites": [["Ti", "6c", 0, 0, 0.1257], ["Ti", "6c", 0, 0, 0.3748], ["C", "3a", 0, 0, 0], ["N", "3b", 0, 0, 0.5], ["N", "6c", 0, 0, 0.2488]], "relaxed_in": "r²SCAN", "starting_structure": "a calculated one from the Materials Project"}, "values": {"plasma_frequency_eV": 6.15, "rms_fermi_velocity_1e5_m_per_s": 6.29, "resistivity_times_mean_free_path_1e-16_ohm_m2": 8.54, "lowest_plasma_frequency_eV": 5.52, "highest_plasma_frequency_eV": 6.44, "resistivity_times_mean_free_path_along_best_axis_1e-16_ohm_m2": 7.89, "resistivity_times_mean_free_path_along_worst_axis_1e-16_ohm_m2": 10.2}, "ground_state": {"method": "r²SCAN", "program": "dft", "energy_above_hull_meV_per_atom": 11, "magnetic_order": "none"}, "notes_on_the_results": {"notes": ["The plasma frequency is 6.44 eV in the ab plane and 5.52 along c, with a root mean square of 6.15.", "The resistivity times λ is 7.89 × 10⁻¹⁶ Ω m² in the ab plane and 10.2 along c, with a harmonic mean of 8.54."]}, "run_times": {"this_property": ["r²SCAN single point with band energies (8 atoms, 675 k-points, bands at 111 k-points): 11 s on 4 vCPUs (AMD EPYC).", "r²SCAN single point with band energies, 6 runs (8 atoms, 675 k-points): from 5 s (bands at 320 k-points) to 16 s (bands at 1,909 k-points) on 16 vCPUs (AMD EPYC), summing to 49 s.", "BoltzTraP2, band interpolation and Boltzmann transport, 4 runs (8 atoms, 6 bands): from 10 s (111 irreducible k-points) to 21 s (1,909 irreducible k-points) on 4 vCPUs (Intel Xeon), summing to 56 s.", "Together these used 18 vCPU-minutes."]}}